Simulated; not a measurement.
{"formula": "Ca2LaRuO6", "space_group": "Pc", "property": "piezoelectric response", "method": {"name": "r²SCAN, from the Berry phases and stresses of strained cells, the Born charges and the vibrations at Γ, at 0 K, with those charges from Berry phases, and with the electronic permittivity in HSE06, in its magnetic order", "program": "dft", "known_error": "In our tests of r²SCAN on three crystals like wurtzite, d₃₃ was 2 to 20% from the measured one, and a soft crystal's coefficients, or those whose electrons' and atoms' parts largely cancel, can be much further off; none of those tests was on a magnet."}, "notes": ["Perturbation theory here doesn't take r²SCAN with spin, so the electronic permittivity, on which k² and g rest in part, is HSE06's. In our tests HSE06's electronic permittivity was 5% below the measured one in MnO, and 7 to 25% below PBEsol+U's in four oxides.", "The coefficients are the independent ones of one domain, in Voigt's notation, with x along a and y in the plane of a and b. e is for a held strain, and d for a free crystal. Both change sign in the inverted crystal.", "The remaining notes are on the crystal's structure and ground state.", "r²SCAN can choose the wrong magnetic order, or give one to a crystal that really has none."], "caution": "The crystal's structure or ground state is in some doubt; see the notes after the results.", "values": {"largest_longitudinal_e_C_per_m2": 0.28, "largest_longitudinal_d_pC_per_N": 4.0, "largest_shear_d_pC_per_N": 6.0, "size_of_hydrostatic_d_pC_per_N": 0.6, "largest_longitudinal_g_mV_m_per_N": 19.8, "largest_thickness_coupling_k2_percent": 0.2, "largest_shear_thickness_coupling_k2_percent": 0.8, "largest_clamped_film_e31f_C_per_m2": 0.55, "largest_harvesting_figure_GPa": 1.5, "e_C_per_m2": {"e11": -0.23, "e12": 0.34, "e13": 0.12, "e15": -0.01, "e24": -0.13, "e26": 0.08, "e31": -0.13, "e32": 0.15, "e33": 0.04, "e35": -0.26}, "d_pC_per_N": {"d11": -2.9, "d12": 3.0, "d13": 0.5, "d15": -0.9, "d24": -2.0, "d26": 1.3, "d31": -1.7, "d32": 2.1, "d33": -0.3, "d35": -5.5}, "elastic_constants_GPa": {"C11": 221, "C12": 124, "C13": 90.4, "C22": 225, "C23": 84.4, "C33": 231, "C44": 67.8, "C55": 54.3, "C66": 75.5, "C15": -2.1, "C25": 14.7, "C35": -14.1, "C46": 6.0}}, "structure": {"cell": {"a": 5.603, "b": 5.854, "c": 9.805, "beta": 124.66}, "sites": [["Ca", "2a", 0, 0.1905, 0], ["Ca", "2a", 0.2649, 0.2467, 0.7475], ["La", "2a", 0.5256, 0.305, 0.4938], ["Ru", "2a", 0.7631, 0.2497, 0.2453], ["O", "2a", 0.0978, 0.2018, 0.4751], ["O", "2a", 0.423, 0.2932, 0.0181], ["O", "2a", 0.5323, 0.0679, 0.2967], ["O", "2a", 0.6549, 0.4703, 0.8099], ["O", "2a", 0.8767, 0.0264, 0.6816], ["O", "2a", 0.9968, 0.4298, 0.1947]], "relaxed_in": "r²SCAN", "starting_structure": "a calculated one from the Materials Project"}, "ground_state": {"method": "r²SCAN", "program": "dft", "energy_above_hull_meV_per_atom": 0, "magnetic_order": "antiferromagnetic"}, "notes_on_the_results": {"notes": ["The longitudinal e is largest in size along (x, y, z) = (0.86, 0.00, 0.51), at −0.28 C/m². Of that, +0.17 comes from the electrons with the atoms held, and −0.45 from the atoms' shifts, to which the vibration at 113 cm⁻¹ (38% O, 32% Ca, 19% La and 10% Ru, by kinetic energy) gives −0.60.", "A plate's most nearly longitudinal thickness vibration has a coupling k² of up to 0.2%, with the plate's normal along (x, y, z) = (0.84, 0.00, 0.54). Along it, the static permittivity with the cell held is 22.6, and the stiffness against stretching is 203 GPa. A shear thickness vibration's k² is up to 0.8%, with the normal along (x, y, z) = (0.71, 0.62, 0.33). Its motion is along (x, y, z) = (−0.53, 0.73, −0.43), with an e of 0.25 C/m² in size and a stiffness at zero field of 44.7 GPa. The static permittivity along that normal is 20.8.", "In a film that its substrate holds in the plane, the transverse coefficient e₃₁,f, which is the charge on its faces for a stretch in the plane, is up to 0.55 C/m² in size, with the film's normal along (x, y, z) = (0.78, 0.00, 0.62). With that normal, e₃₁,f is +0.55 C/m² for a stretch along (x, y, z) = (0.00, 1.00, 0.00), against +0.25 for one across that. Of the +0.55, −0.22 comes from the electrons with the atoms held, and +0.77 from the atoms' shifts, to which the vibration at 113 cm⁻¹ (38% O, 32% Ca, 19% La and 10% Ru, by kinetic energy) gives +1.16. The harvesting figure e₃₁,f²/ε is up to 1.5 GPa, with the normal along (x, y, z) = (0.85, 0.00, 0.52), where the film's relative permittivity is 22.6.", "In size, the largest longitudinal d is 4.0 pC/N, along (x, y, z) = (0.83, 0.00, 0.56). The largest voltage coefficient g of a plate with electrodes on its faces, which is d over the free crystal's permittivity, both along its normal, is 19.8 mV m/N, along (x, y, z) = (0.88, 0.00, 0.48). The largest shear coefficient of any cut is 6.0 pC/N in size, with the field along (x, y, z) = (0.22, 0.00, 0.97), and the shear in a plane that contains the field. The hydrostatic coefficient, which is the polarisation that an equal pressure on all sides gives, is 0.6 pC/N in size.", "For comparison, the crystal was relaxed again and calculated wholly in PBEsol, with a U of 3.5 eV on Ru. Its volume there is 1.7% smaller. Its gap on the k-mesh is then 1.58 eV. That gives a largest longitudinal e of 0.31 C/m² and d of 4.9 pC/N. That relaxation, and any run in PBEsol with phonons or Berry phases, count in this record's times, but not in its values.", "The remaining notes are on the crystal's structure and ground state.", "Without a U, the gap in r²SCAN of a compound with moments on an open d shell can be several times too narrow.", "The ground state leaves out spin–orbit coupling, which is strong on Ru, and can change or remove the moments, and with them the order and any gap."]}, "run_times": {"this_property": ["r²SCAN finite-difference Γ-point phonons with their ground state (40 atoms, 32 k-points, spin-polarised): 24 min on 16 vCPUs (AMD EPYC).", "r²SCAN single point with Berry-phase polarisation, 70 runs (40 atoms, spin-polarised): from 25 s to 87 s (both of those: 48 k-points) on 16 vCPUs, summing to 73 min.", "HSE06 single point (40 atoms, 12 k-points, spin-polarised): 71 s on 16 vCPUs (AMD EPYC).", "HSE06 DFPT permittivity and Born charges with their ground state (40 atoms, 12 k-points, further k-points of its own for the field's response, spin-polarised): 13 min on 32 vCPUs (AMD EPYC).", "PBEsol+U single point (40 atoms, 16 k-points, spin-polarised): 10 s on 16 vCPUs (AMD EPYC).", "PBEsol+U single point (40 atoms, 75 k-points, spin-polarised): 5 s on one H100 GPU.", "PBEsol+U relaxation (40 atoms, 16 k-points, spin-polarised, 5 steps): 46 s on 4 vCPUs (Intel Xeon 6975P-C).", "PBEsol+U single point with band energies, 2 runs (40 atoms, 75 k-points, spin-polarised): 1.9 min (bands at 36 k-points) and 2.5 min (bands at 69 k-points) on 16 vCPUs (AMD EPYC).", "PBEsol+U single point with band energies (40 atoms, 75 k-points, bands at 10 k-points, spin-polarised): 5 s on one H100 GPU.", "PBEsol+U DFPT Γ-point phonons, permittivity and Born charges with their ground state (40 atoms, 32 k-points, further k-points of its own for the field's response, spin-polarised): 7.5 min on 16 vCPUs (AMD EPYC).", "PBEsol+U single point with Berry-phase polarisation, 9 runs (40 atoms, 4×4×4 k-mesh, spin-polarised): 34 to 49 s each on 16 vCPUs, summing to 6.2 min.", "Together these used 38 vCPU-hours and 10 s of an H100."]}}